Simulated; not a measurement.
{"formula": "Rb2MnF5", "space_group": "P4/mmm", "property": "magnetic ordering temperature, exchange couplings and magnons", "method": {"name": "r²SCAN+U (U = 1.7 eV on Mn) fit to collinear orders' energies, with a classical Monte Carlo", "program": "The DFT code and UppASD 6.0.2", "known_error": "On oxides and fluorides with a U it was mostly too low, and came within a quarter of the measured ordering temperature for 7 of 9 in our first test but only 1 of 11 in a second, where it gave 0.1 to 2 times the measured one, and it was far too high for a ferromagnetic iodide."}, "notes": ["The couplings are from the energies of collinear orders, with the relaxed crystal held. 14 runs were made, in cells of up to 32 atoms. The k-meshes have 16 to 36 points.", "The magnons are from linear spin-wave theory without anisotropy.", "The Curie–Weiss temperature is much rougher than an ordering temperature, and can have the wrong sign where couplings compete.", "A coupling's neighbours are the number of such pairs that an atom of its first site has, on average.", "With the same couplings, quantum spins S would have mean-field and Curie–Weiss temperatures (S + 1)/S times as large as these classical ones.", "With a U the couplings and magnons may still be too strong. Classical spins order too low, which can hide that in the temperature.", "The remaining notes are on the crystal's structure and ground state.", "In our tests on five chlorides and bromides, the gap in r²SCAN with a U was up to 1.5 eV too narrow. We have tested no fluoride, whose gap may be several eV too narrow.", "r²SCAN+U can choose the wrong magnetic order, or give one to a crystal that really has none."], "caution": "Some of these results are doubtful; see the notes after them.", "structure": {"cell": {"a": 6.032, "c": 4.155}, "sites": [["Rb", "2e", 0, 0.5, 0.5], ["Mn", "1a", 0, 0, 0], ["F", "1b", 0, 0, 0.5], ["F", "4j", 0.2187, 0.2187, 0]], "relaxed_in": "r²SCAN+U (U = 1.7 eV on Mn)", "starting_structure": "a calculated one from the Materials Project"}, "values": {"neel_temperature_K": null, "mean_field_temperature_K": 171, "curie_weiss_temperature_K": -174, "model_keeps_the_order": true, "magnon_bandwidth_meV": 22, "fastest_magnon_speed_km_per_s": 14, "slowest_magnon_speed_km_per_s": 0.84, "mean_spins_with_what_they_induce_μB": {"Mn": 4.0}, "chief_couplings": [{"pair": "Mn–Mn", "distance_Å": 4.16, "neighbours": 2, "spins": "opposed", "J_meV": -22.2}, {"pair": "Mn–Mn", "distance_Å": 6.03, "neighbours": 4, "spins": "opposed", "J_meV": -0.04}, {"pair": "Mn–Mn", "distance_Å": 7.32, "neighbours": 8, "spins": "parallel", "J_meV": 0.0}, {"pair": "Mn–Mn", "distance_Å": 8.31, "neighbours": 2, "spins": "parallel", "J_meV": -0.19}]}, "measured": ["The measured magnetic order is antiferromagnetic, by neutron diffraction, on a powder, at low temperature (Nunez and Roisnel, Journal of Solid State Chemistry, 1996).", "The measured Néel temperature is 26 K, on a powder (Nunez and Roisnel, Journal of Solid State Chemistry, 1996).", "A real order can be non-collinear, or repeat over a longer distance than any of the few arrangements that are calculated.", "Measured: Curie-Weiss temperature -400 K (magnetic susceptibility)."], "ground_state": {"method": "r²SCAN+U", "program": "dft", "energy_above_hull_meV_per_atom": 0, "magnetic_order": "antiferromagnetic"}, "notes_on_the_results": {"notes": ["They are fitted to E = −Σ J e·e over pairs of unit vectors, so a positive J favours parallel spins. There are 4 couplings, out to 8.3 Å, which take in those of longer bonds. The fit misses the energies by 0.00 meV per spin, where those energies span 45 meV per spin.", "All of one atom's couplings add up to: Mn +44.2 meV. In such a sum each counts as positive where it favours this order. In the model, parallel spins lie 45 meV per spin above this order, with the structure held.", "In the model this order is stable against every small turn, so no spiral, canting or other order lies lower.", "In a classical Monte Carlo (UppASD) it orders at 15 K, against 171 K in mean field. Its couplings of over a twentieth of the strongest join the spins only into chains. The Monte Carlo's figure then rests on what little holds the order together, and on the shape of the sample that was simulated, so it isn't given as a value. Whether and where the real crystal orders would also depend on quantum fluctuations and on the anisotropy, which is left out."]}, "run_times": {"this_property": ["r²SCAN+U single point, 12 runs (spin-polarised): from 12 s (16 atoms, 32 k-points) to 25 s (32 atoms, 16 k-points) on 4 vCPUs, summing to 3.6 min.", "r²SCAN+U single point, 2 runs (32 atoms, 18 k-points, spin-polarised): 11 to 13 s each on 16 vCPUs (AMD EPYC).", "UppASD, classical Heisenberg Monte Carlo temperature scan with the model's ground state and spin waves (2 spins and 16 couplings per cell, supercells of some thousands of spins): 23 s on 16 vCPUs (AMD EPYC).", "Together these used 27 vCPU-minutes."]}}